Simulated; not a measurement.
{"formula": "Ba4Zn3Ga2", "space_group": "C2/m", "property": "Bader charges", "method": {"name": "r²SCAN, with Bader's analysis of the density", "program": "our DFT code", "known_error": "In our tests on over 100 crystals, our DFT code's and VASP's mean charges of an element differed by 0.01 e in the median, and by about 0.3 e at most, in perchlorates, where our DFT code's match a calculation with all the electrons."}, "notes": ["Sites are numbered by element in the order of the structure's list, and are given only where an element's atoms differ by 0.05 e or more.", "A Bader charge is not an oxidation state: in a salt it's usually smaller, and in an alloy it also counts how the atoms share the space.", "Our own script averages the atoms' charges, and gives any maximum of the density on a bond between two like atoms of a non-metal or metalloid to those atoms.", "Electrons between the atoms, as in an electride, count as an atom's unless the density has a maximum there."], "caution": "The crystal's structure or ground state is in some doubt; see the notes after the results.", "structure": {"cell": {"a": 17.32, "b": 4.271, "c": 7.91, "beta": 106.67}, "sites": [["Ba", "4i", 0.2394, 0, 0.1983], ["Ba", "4i", 0.4202, 0, 0.5989], ["Zn", "2a", 0, 0, 0], ["Zn", "4i", 0.0833, 0, 0.7671], ["Ga", "4i", 0.4139, 0, 0.0346]], "relaxed_in": "r²SCAN", "starting_structure": "a calculated one from the Alexandria database"}, "values": {"mean_charges_e": {"Ba": 0.86, "Zn": -0.67, "Ga": -0.72}, "charges_of_unlike_sites_e": {"Ba1": 0.78, "Ba2": 0.94, "Zn1": -0.34, "Zn2": -0.83}, "mean_basin_volumes_Å3": {"Ba": 36.1, "Zn": 27.4, "Ga": 26.9}}, "ground_state": {"method": "r²SCAN", "program": "our DFT code", "energy_above_hull_meV_per_atom": 80, "magnetic_order": "ferromagnetic", "kind_of_order_is_decided_in_this_method": false}, "notes_on_the_results": {"notes": ["The remaining notes are on the crystal's structure and ground state.", "The magnetic order is undecided, since the lowest states are too close to rank with confidence. DFT often gives a metal weak moments that the real one lacks, so this one's may not be real."]}, "run_times": {"this_property": ["Our DFT code, r²SCAN single point with Bader charges, 2 runs (9 atoms, 405 k-points, spin-polarised): 3.0 to 5.8 min each on 16 vCPUs (AMD EPYC)."]}}